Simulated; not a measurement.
{"formula": "Ca2Sn", "space_group": "P6_3/mmc", "property": "electric field gradients and quadrupole couplings", "method": {"name": "r²SCAN", "program": "dft", "known_error": "In our tests on 74 crystals, 83 quadrupole couplings of various elements lay typically 10% from the measured ones, and within 25% four times in five, though small ones can be far off."}, "notes": ["The gradients are for atoms at rest. Vzz is the tensor's principal value of largest size. A coupling is the size of eQVzz/h, for the isotope's tabulated quadrupole moment Q (Stone, IAEA, INDC(NDS)-0833, 2021). A site's number counts its element's sites in the structure's order.", "Spin–orbit coupling is left out, which can move the gradients at and beside Sn. In our tests it moved some heavy elements' by next to nothing, and Bi's in Bi₂Se₃ by over half."], "caution": "Some of these results are doubtful; see the notes after them.", "structure": {"cell": {"a": 5.378, "c": 7.194}, "sites": [["Ca", "2a", 0, 0, 0], ["Ca", "2c", "1/3", "2/3", 0.25], ["Sn", "2d", "1/3", "2/3", 0.75]], "relaxed_in": "r²SCAN", "starting_structure": "a calculated one from the Alexandria database"}, "values": {"sites": {"Ca1": {"Vzz_1e21_V_per_m2": -0.5, "asymmetry": 0.0, "Vzz_axis": "along c (towards a neighbouring Ca)", "isotope": "43Ca", "quadrupole_coupling_size_MHz": 0.489, "highest_NQR_line_MHz": 0.105}, "Ca2": {"Vzz_1e21_V_per_m2": 1.34, "asymmetry": 0.0, "Vzz_axis": "along c", "isotope": "43Ca", "quadrupole_coupling_size_MHz": 1.32, "highest_NQR_line_MHz": 0.283}, "Sn": {"Vzz_1e21_V_per_m2": 3.79, "asymmetry": 0.0}}}, "ground_state": {"method": "r²SCAN", "program": "dft", "energy_above_hull_meV_per_atom": 18, "magnetic_order": "none"}, "notes_on_the_results": {"notes": ["At Sn, a coarser mesh of k-points may change the gradient by up to a quarter, or by 0.04 × 10²¹ V/m² where it is small.", "The remaining notes are on the crystal's structure and ground state.", "The crystal lies 18 meV per atom above another structure of this formula, one from the Materials Project in space group Pnma."]}, "run_times": {"this_property": ["r²SCAN single point with electric field gradients (6 atoms, 2,700 k-points): 11 s on 16 vCPUs (Intel Xeon).", "r²SCAN single point with electric field gradients (6 atoms, 1,296 k-points): 19 s on 4 vCPUs (Intel Xeon).", "Together these used 4.2 vCPU-minutes."]}}